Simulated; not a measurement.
{"formula": "HfNiZn", "space_group": "P-62m", "property": "optical response and colour of a metal", "method": {"name": "r²SCAN", "program": "dft", "known_error": "In our tests on 21 metals, its reflectance near 633 nm missed the measured one by 4 percentage points in the median, but by 19 to 28 in copper, TiN and AuAl₂, and in an earlier test by 38 in VN."}, "notes": ["The spectrum is that of independent particles, without local fields or spin–orbit coupling. The free electrons' damping isn't calculated, but taken as 0.1 eV. The transitions between bands are smeared by 0.1 eV, and their lifetimes, which would smooth peaks and dips, are left out.", "A reflectance is a flat surface's at normal incidence, and the colour is that of its mirror reflection in daylight. They and ε are means over polarisations. The film is free-standing and has that mean ε, and the sunlight is AM1.5G. The sphere is far smaller than the wavelength, and a value for a range is a mean over photon energy. The dip is the lowest clear local minimum from 390 to 750 nm, and its place is only rough.", "The lowest plasmon is taken as the first energy at which ε₁ rises through zero with an ε₂ under 2, or under 5 if that zero is sharp. The strongest peak of energy loss can lie far higher. Over 8 eV ε₁ often grazes zero, so the plasmon can be many eV wide, and another zero could have counted. Its energy hasn't been tested against measurement."], "values": {"unscreened_plasma_energy_of_free_electrons_eV": 3.97, "least_unscreened_plasma_energy_over_polarisations_eV": 3.3, "polarisation_of_plasmon_and_onset": "along c", "lowest_plasmon_eV": 15.43, "interband_onset_eV": null, "reflectance_percent": {"450 nm": 58, "550 nm": 57, "633 nm": 53, "650 nm": 51}, "permittivity_at_633_nm": {"ε1": 10, "ε2": 26}, "dip_in_reflectance": {"wavelength_nm": 740, "reflectance_percent": 45}, "interband_ε2": {"0.5 eV": 79, "0.75 eV": 50, "1 eV": 28, "1.25 eV": 20, "1.5 eV": 17, "2 eV": 27, "3 eV": 15, "5 eV": 6.6}, "colour_CIELAB": {"L*": 80, "a*": -1, "b*": -1, "C*": 2}, "sunlight_absorbed_by_an_opaque_piece_percent": 42, "daylight_through_a_10_nm_film_percent": 17, "width_of_hyperbolic_range_eV": 0.0, "absorption_of_a_small_sphere_in_water_um2_per_um3": {"400 to 700 nm": 12, "700 to 1350 nm": 6.5}, "mean_interband_ε2_from_800_to_2500_nm": 35}, "structure": {"cell": {"a": 6.789, "c": 3.385}, "sites": [["Hf", "3f", 0.4057, 0, 0], ["Ni", "1a", 0, 0, 0], ["Ni", "2d", "1/3", "2/3", 0.5], ["Zn", "3g", 0.7422, 0, 0.5]], "relaxed_in": "r²SCAN", "starting_structure": "a calculated one from the Alexandria database"}, "ground_state": {"method": "r²SCAN", "program": "dft", "energy_above_hull_meV_per_atom": 0, "magnetic_order": "none"}, "notes_on_the_results": {"notes": ["The free electrons' plasma energy is 3.97 eV (3.3 across c and 5.1 along c). The plasmon is given for light polarised along c, where the crystal conducts best. That polarisation's ε₁ first rises through zero at 1.64 eV, but with an ε₂ of 12 that is too damped to count as a plasmon. The lowest zero that is sharp, or has little loss, is the plasmon at 15.43 eV.", "Up to 8 eV, the mean ε₂ of the transitions between bands has local peaks of 27 at 2.1 eV and 7.1 at 5.8 eV. For light polarised along c, the ε₂ of the transitions between bands is already over 1 at 0.3 eV, the lowest energy that is looked at, so no onset is given. A clear window, in which it stays under 1 just above the plasmon, is looked for only where the plasmon lies under 5 eV.", "At 633 nm, depending on the polarisation, it reflects 56% across c and 47% along c, a contrast of 9 points.", "Between 0.5 and 5 eV, a small sphere of it in water absorbs with its most prominent peak at 1.60 eV, where its cross-section for each volume is 10 μm² per μm³ and ε is −2.0 + 12i for the polarisation that absorbs most. By 5 eV that cross-section has risen further, to 78. The sphere's plasmon needs ε₁ near −3.5 and a small ε₂.", "From 1.32 eV to 1.63 eV, ε₁ is negative for one polarisation and positive for another, and that is the widest of several such stretches. But to count as hyperbolic it has to be larger in size than ε₂ in both, and no such range is 0.05 eV wide. Within that stretch it comes nearest at 1.58 eV, where ε is 4.0 + 17i across c and −3.2 + 12i along c."]}, "run_times": {"this_property": ["r²SCAN single point with independent-particle optics (9 atoms, 637 k-points, 159 bands, k·p interpolation between the k-points): 67 s on 4 vCPUs (AMD EPYC)."]}}